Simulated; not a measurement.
{"formula": "Na2CaEuF8", "space_group": "I-4m2", "property": "refractive index and optical absorption", "method": {"name": "r²SCAN by independent particles, moved to HSE06's gap, without excitons, local fields, phonons or spin–orbit coupling", "program": "dft", "known_error": "We have no test on magnets, and in our tests on 54 other crystals with direct gaps over 1.2 eV, it missed the refractive index measured below the gap by 3% on average."}, "notes": ["Spin–orbit coupling, which is left out, splits a partly filled f shell, and may change the gap and this spectrum markedly.", "The onsets share the error of HSE06's gap. We have no test on trivalent europium, whose empty 4f level may set the gap, and in our tests on three chalcogenides of divalent europium, whose gaps start from 4f levels, HSE06 was 1 to 1.5 eV narrower than the measured gap.", "Coordinates of k are in the reciprocal axes of the conventional cell.", "The remaining notes are on the crystal's structure and ground state.", "r²SCAN puts Eu's filled 4f levels too high, which narrows the gap of a compound of divalent Eu or closes it, and its volume can be 5% too small. It also binds trivalent Eu too weakly, by about 0.6 eV for each Eu atom beyond its usual error, in our test against measurement.", "Beside the open 4f shell of trivalent Ce, Eu or Yb, the gap in r²SCAN usually opens at the 4f levels, and was 4 to 8 times too narrow in our tests on five oxides.", "r²SCAN can choose the wrong magnetic order, or give one to a crystal that really has none."], "caution": "Some of these results are doubtful; see the notes after them.", "values": {"refractive_index_at_long_wavelengths": 2.26, "electronic_permittivity": 5.11, "refractive_index_at_589_nm": 1.24, "refractive_index_at_589_nm_by_polarisation": {"across c": 1.22, "along c": 1.27}, "birefringence_at_long_wavelengths": 0.4, "birefringence_at_589_nm": 0.155, "abbe_number": null, "onset_of_direct_absorption_at_1_per_μm_eV": 0.81, "onset_above_band_gap_eV": 0.23, "onset_of_direct_absorption_at_10_per_μm_eV": 0.87, "direct_absorption_at_589_nm_per_μm": 9.1, "efficiency_of_an_ideal_solar_cell_0.5_μm_thick_by_direct_absorption_percent": 15.5}, "structure": {"cell": {"a": 5.408, "c": 10.847}, "sites": [["Na", "2a", 0, 0, 0], ["Na", "2c", 0, 0.5, 0.25], ["Ca", "2b", 0, 0, 0.5], ["Eu", "2d", 0, 0.5, 0.75], ["F", "16j", 0.2355, 0.2576, 0.628]], "relaxed_in": "r²SCAN", "starting_structure": "a calculated one from the Alexandria database"}, "ground_state": {"method": "r²SCAN", "program": "dft", "energy_above_hull_meV_per_atom": 6, "magnetic_order": "ferromagnetic", "kind_of_order_is_decided_in_this_method": false}, "notes_on_the_results": {"notes": ["Every transition is moved up by 0.51 eV, which makes the least direct gap 0.73 eV, as in HSE06. The band gap in HSE06 is 0.57 eV, and without phonons nothing is absorbed between the two.", "The transition across r²SCAN's least direct gap, at the zone-boundary point k = (0.5, 0.5, 0), is forbidden or nearly so: its Kane energy 2|p|²/m is under 0.01 eV. No transition at that point up to 3.0 eV higher has a mean Kane energy of 1 eV.", "The polarisations' onsets lie close together: their spread, from where one reaches 1 per μm to where all do, is 0.04 eV.", "Up to 8 eV, the mean ε₂, smoothed by 0.1 eV, has peaks of 7.4 at 1.0 eV, 1.8 at 3.2 eV, 0.30 at 6.2 eV and 0.26 at 7.5 eV.", "Light of 589 nm lies above the direct gap, so the index there is the real part of a complex one, which we haven't tested and which can change fast with the wavelength. The mean index rises by 0.2137 from 656 to 486 nm, for an Abbe number of 1.2, which doesn't count, since the crystal absorbs at or near those wavelengths.", "Sunlight (AM1.5G) offers 63.6 mA/cm² above the band gap of 0.57 eV, of which a film 500 nm thick on a mirror, with no reflection at its front, absorbs 55.4 by direct transitions. With only the radiative loss of a perfect absorber with that gap, a film's efficiency would be 15.5%. That is as uncertain as the absorption near the edge.", "The shift exceeds the gap that it corrects, so the strength of the absorption near the edge is uncertain. Where that absorption is strong, the index is uncertain too, even at long wavelengths. In a magnet one shift for all transitions is crude, and those within an ion's own shell, which colour many such crystals, are missing. Its magnetic order, with its orbitals, has less symmetry than the given structure, and so adds to any difference between polarisations. Domains, or warmth, would average that part out. r²SCAN misplaces the f levels of Eu, so the transitions from or to them are unreliable.", "The order of its spins splits polarisations that the given structure makes alike, so the spread of the onsets is unsure, and the birefringence may owe something to that order.", "The remaining notes are on the crystal's structure and ground state.", "Its Eu has a moment of about 6 μB, which marks it as trivalent, or nearly so. The real trivalent ion has no moment in its ground state, since its orbital moment, which is left out here, cancels its spin. r²SCAN also puts its one empty majority-spin 4f level at or just above the Fermi level, which closes any real gap or makes it far too narrow.", "The magnetic order is undecided, since the lowest states are too close to rank with confidence.", "A distortion to a lower symmetry strains the crystal by up to 0.3% and shifts atoms by up to 0.04 Å, which is averaged out in the structure that is given."]}, "run_times": {"this_property": ["HSE06 single point with band energies, 3 runs (12 atoms, 4×4×4 k-mesh, spin-polarised): from 60 s (bands at 1 k-point) to 64 s (bands at 4 k-points) on 16 vCPUs (Intel Xeon), summing to 3.1 min.", "PBEsol+U single point, 2 runs (12 atoms, 16 k-points, spin-polarised): 9 to 11 s each on 4 vCPUs (Intel Xeon).", "PBEsol+U search for the lowest filling of the orbitals (12 atoms, 16 k-points, spin-polarised, light settings): 40 s on 4 vCPUs (Intel Xeon).", "r²SCAN single point with independent-particle optics (12 atoms, 600 k-points, 106 bands, k·p interpolation between the k-points, spin-polarised): 2.3 min on 16 vCPUs (Intel Xeon).", "r²SCAN single point with independent-particle optics (12 atoms, 600 k-points, 1 k-point for the optics, 32 empty bands, spin-polarised): 38 s on 16 vCPUs (AMD EPYC).", "Together these used 1.7 vCPU-hours."]}}